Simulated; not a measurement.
{"material": "amorphous SiO₂/largely crystalline HfO₂ with an oxide layer of 75% Ge and 25% Po", "family": "dipole layers between amorphous silica and largely crystalline hafnia", "design": {"dopant": "Po", "codopant": "Ge", "share": 75}, "added_cations_1e14_per_cm2": {"Ge": 5.44, "Po": 1.81}, "method": "Learned potentials made this structure. NEP89 quenched the two films, and PET-MAD relaxed them, and then, with every mass set to 25 u, melted the middle of the stack at 5000 K, held it at 3200 K for 4.5 ps, cooled it to 1400 K in 9 ps and then to 100 K, and relaxed it. r²SCAN at 500 eV (PAW, Γ point, dipole correction) then relaxed it for up to 12 steps, towards 0.12 eV/Å. Atoms tagged 0 stayed where the potentials put them, and those tagged 2 moved as one body. The undoped stacks' and crystalline oxides' values were calculated beforehand in the DFT code, with the same PAW files. A threshold shift is the vacuum step of a blank, which is the same stack with a layer of HfO₂, less this stack's.", "check_against_measurements": "This method missed its check: for six elements, differences between mean shifts were 0.32 V off, where 0.25 was allowed and predicting no change gives 0.44. That supports a large change's direction, and not its size. The other quantities are unchecked. No measured shift was compared for Ge. No measured shift was compared for Po.", "limits": "There is no silicon channel, gate metal or fixed charge, and the layer was put at the interface by hand. The potentials have no explicit long-range electrostatics. PET-MAD's energies favour large dipoles more than r²SCAN's do, so it probably exaggerates differences between layers. The slab's free faces can set its gap. The melt's height is fixed by an assumed volume for each oxide, which the added thickness mostly repeats.", "note": "This is one small glass. Its step scatters from glass to glass by 0.6 to 1.2 V, depending on the layer, so only the mean of many is a prediction. A state's shares are as the DFT code divides it among the atoms, and another division would give other shares.", "zero_of_the_shifts": "The blank only adds HfO₂ to HfO₂, which should shift nothing, yet its vacuum step lies 0.26 ± 0.05 V from that of the stack with no layer, for an unknown cause. So the zero of these shifts is unsure by about that much, and those from the blank were mostly more negative than the measured ones.", "threshold_shift_of_all_cells_V": {"mean": -0.609, "standard_error": 0.074, "cells": 126, "mean_from_the_stack_with_no_layer": -0.348}, "r2SCAN": {"vacuum_step_hafnia_less_silica_eV": -0.465, "slab_gap_eV": 3.077, "highest_filled_state_shares": {"O": 0.95, "Si": 0.0, "Hf": 0.04, "Ge": 0.0, "Po": 0.0}, "lowest_empty_state_shares": {"O": 0.47, "Si": 0.01, "Hf": 0.02, "Ge": 0.05, "Po": 0.45}, "threshold_shift_V": -1.175, "largest_force_left_eV_per_angstrom": 0.066, "dopants": {"Ge": {"effective_coordination_number": 3.94, "oxygen_bond_angstrom": 1.765, "share_of_its_oxygens_on_Si": 0.35, "share_of_its_oxygens_on_Hf": 0.55}, "Po": {"effective_coordination_number": 3.97, "oxygen_bond_angstrom": 2.102, "share_of_its_oxygens_on_Si": 0.12, "share_of_its_oxygens_on_Hf": 0.75}}, "Si_O_Si_bridges": 43, "oxygens_on_one_Si": 10, "O_O_bonds": 0}, "HSE06_on_that_structure": {"vacuum_step_hafnia_less_silica_eV": -0.525, "slab_gap_eV": 4.079}, "structure_from_the_learned_potentials": {"cell_angstrom": [10.5, 10.5, 29.0], "elements": "O O Si O Si O Si O O O O Si O Si O O Si O O O O O O Si O O O O Si O O O Si Si Si O O Si O O Si O Si O O Si Si O O Si O Si Si O Si Si O O O O O O O O O O O Si O O Si Si O O Hf Hf O O O Hf Hf O O O O Hf Hf O Hf O Hf Hf O O O O O O O Hf Hf O O O O O O O O O Hf Hf O O O Hf Hf O O Hf O Hf O O O O Hf O Hf Hf O Hf Hf O O O O O Hf O Hf O O O Ge O Ge O Ge O O O O O Ge O Ge Po O Po O O O O O O O Ge", "tags": "000011001110110101010000001100001000010110110011101011110100011001001010111221221112122122212111212211112111122112121222212221112221122212121221111111111111111111111111", "positions_angstrom": [[2.664, 7.051, 7.443], [5.564, 3.476, 7.915], [6.219, 0.589, 6.945], [2.446, 10.055, 8.855], [1.746, 5.603, 15.619], [7.57, 10.036, 10.171], [6.163, 3.412, 6.414], [1.375, 8.033, 5.411], [9.594, 0.324, 15.55], [5.331, 9.037, 10.867], [2.212, 6.968, 16.494], [8.824, 4.387, 7.232], [2.96, 4.63, 15.259], [6.384, 2.597, 10.897], [7.292, 1.156, 8.057], [0.859, 5.618, 10.865], [5.41, 6.345, 5.921], [4.095, 6.976, 9.879], [6.736, 7.254, 5.612], [0.467, 2.851, 15.027], [0.376, 8.959, 7.662], [8.032, 5.595, 7.912], [9.531, 3.603, 8.473], [0.558, 3.048, 8.495], [3.46, 4.846, 8.493], [6.916, 9.828, 6.21], [0.948, 0.708, 13.445], [5.759, 1.137, 11.4], [0.179, 8.973, 6.064], [4.008, 6.889, 5.227], [3.392, 2.081, 8.515], [5.607, 4.732, 5.597], [0.596, 4.062, 11.369], [7.649, 8.38, 6.402], [3.836, 6.4, 8.37], [9.908, 4.815, 6.092], [5.872, 1.86, 5.948], [0.592, 7.647, 13.735], [5.21, 6.528, 7.519], [0.827, 8.405, 10.136], [8.304, 3.731, 12.963], [7.77, 8.082, 8.013], [5.362, 7.411, 10.834], [9.244, 6.853, 9.913], [9.162, 8.438, 5.765], [3.307, 0.58, 7.893], [7.907, 6.813, 9.006], [6.912, 3.558, 12.107], [9.575, 3.963, 11.953], [0.934, 4.253, 5.986], [1.621, 3.463, 12.496], [4.21, 3.451, 8.779], [8.269, 0.762, 9.367], [7.025, 9.908, 12.797], [0.753, 9.642, 9.064], [6.429, 10.135, 11.291], [0.987, 2.714, 5.365], [5.058, 3.308, 10.232], [1.383, 4.032, 7.516], [1.86, 5.415, 5.353], [4.829, 0.07, 7.641], [0.942, 3.112, 10.059], [7.831, 2.121, 10.221], [2.594, 0.757, 6.438], [7.766, 3.491, 6.433], [8.215, 4.996, 13.991], [0.278, 0.039, 5.557], [2.464, 6.873, 5.823], [5.359, 6.995, 12.439], [0.528, 1.597, 7.746], [0.089, 7.082, 10.776], [1.073, 1.298, 6.216], [4.26, 7.037, 20.146], [4.651, 6.805, 15.265], [8.339, 5.254, 19.764], [2.311, 8.762, 23.353], [0.84, 8.765, 21.959], [3.163, 1.974, 14.569], [8.811, 8.773, 21.752], [2.312, 1.76, 23.352], [8.539, 8.603, 19.612], [7.422, 10.421, 19.864], [7.474, 3.51, 19.205], [1.165, 0.013, 23.773], [6.89, 5.157, 16.639], [2.312, 5.258, 23.35], [10.228, 3.511, 22.237], [2.466, 2.716, 17.625], [7.565, 5.263, 23.337], [3.61, 7.011, 23.722], [4.974, 7.012, 22.247], [3.542, 2.0, 19.477], [3.608, 0.011, 23.727], [7.391, 6.972, 19.76], [5.699, 2.675, 15.59], [9.919, 3.445, 20.153], [8.811, 1.762, 21.754], [1.53, 10.245, 16.354], [0.843, 5.261, 21.954], [4.972, 0.012, 22.249], [0.776, 3.719, 18.499], [4.71, 0.003, 20.031], [1.617, 8.422, 18.849], [9.656, 5.212, 18.362], [3.557, 8.766, 21.766], [7.177, 7.528, 14.777], [9.984, 7.138, 20.012], [10.408, 1.781, 18.251], [4.736, 3.596, 20.156], [6.087, 8.763, 21.953], [4.976, 3.511, 22.246], [6.846, 3.21, 17.222], [7.655, 1.333, 17.833], [6.089, 1.76, 21.96], [4.237, 5.443, 17.744], [10.23, 7.012, 22.235], [0.402, 6.834, 18.055], [8.862, 7.015, 23.705], [6.419, 0.01, 23.771], [7.564, 8.764, 23.338], [8.815, 5.264, 21.752], [3.532, 5.187, 19.678], [1.164, 3.512, 23.773], [8.86, 0.015, 23.715], [3.561, 1.759, 21.766], [9.973, 10.434, 20.011], [0.773, 10.345, 18.225], [1.684, 5.668, 19.056], [7.566, 1.761, 23.342], [10.226, 0.015, 22.239], [3.609, 3.508, 23.722], [3.398, 8.842, 19.611], [8.812, 1.711, 19.577], [6.089, 5.263, 21.952], [6.42, 3.516, 23.768], [1.167, 7.01, 23.768], [4.953, 2.157, 17.937], [8.86, 3.514, 23.708], [8.52, 8.921, 16.046], [3.561, 5.258, 21.766], [3.773, 3.044, 16.141], [0.843, 1.763, 21.957], [6.421, 7.014, 23.766], [2.187, 3.43, 19.959], [9.408, 2.06, 15.254], [6.678, 6.793, 10.079], [3.997, 6.968, 16.886], [7.412, 8.812, 17.779], [1.613, 2.296, 13.814], [9.852, 8.808, 17.765], [0.945, 6.182, 14.321], [0.783, 4.986, 16.736], [2.386, 0.293, 19.275], [9.868, 0.159, 9.388], [5.506, 7.727, 14.062], [10.333, 7.464, 12.327], [7.882, 5.92, 15.461], [5.893, 0.57, 14.168], [8.467, 2.29, 13.745], [6.149, 10.458, 18.22], [9.104, 6.891, 16.266], [1.817, 8.703, 13.855], [8.625, 3.122, 16.344], [4.298, 8.44, 17.799], [10.079, 8.63, 14.634], [4.773, 9.332, 14.166], [6.923, 10.252, 15.665], [0.885, 10.014, 14.76]]}, "structure_after_r2SCAN": {"cell_angstrom": [10.5, 10.5, 29.0], "elements": "O O Si O Si O Si O O O O Si O Si O O Si O O O O O O Si O O O O Si O O O Si Si Si O O Si O O Si O Si O O Si Si O O Si O Si Si O Si Si O O O O O O O O O O O Si O O Si Si O O Hf Hf O O O Hf Hf O O O O Hf Hf O Hf O Hf Hf O O O O O O O Hf Hf O O O O O O O O O Hf Hf O O O Hf Hf O O Hf O Hf O O O O Hf O Hf Hf O Hf Hf O O O O O Hf O Hf O O O Ge O Ge O Ge O O O O O Ge O Ge Po O Po O O O O O O O Ge", "tags": "000011001110110101010000001100001000010110110011101011110100011001001010111221221112122122212111212211112111122112121222212221112221122212121221111111111111111111111111", "positions_angstrom": [[2.664, 7.051, 7.443], [5.564, 3.476, 7.915], [6.219, 0.589, 6.945], [2.446, 10.055, 8.855], [1.466, 5.551, 15.357], [7.62, 10.041, 10.176], [6.163, 3.412, 6.414], [1.375, 8.033, 5.411], [9.337, 0.329, 15.407], [5.344, 9.054, 10.756], [1.952, 6.922, 16.196], [8.824, 4.387, 7.232], [2.666, 4.578, 14.969], [6.376, 2.615, 10.822], [7.292, 1.156, 8.057], [0.876, 5.655, 10.839], [5.41, 6.345, 5.921], [4.07, 6.998, 9.851], [6.736, 7.254, 5.612], [0.306, 2.762, 14.915], [0.376, 8.959, 7.662], [8.032, 5.595, 7.912], [9.531, 3.603, 8.473], [0.558, 3.048, 8.495], [3.46, 4.846, 8.493], [6.916, 9.828, 6.21], [0.796, 0.675, 13.242], [5.736, 1.15, 11.264], [0.179, 8.973, 6.064], [4.008, 6.889, 5.227], [3.392, 2.081, 8.515], [5.607, 4.732, 5.597], [0.563, 4.106, 11.325], [7.649, 8.38, 6.402], [3.836, 6.4, 8.37], [9.908, 4.815, 6.092], [5.872, 1.86, 5.948], [0.373, 7.632, 13.56], [5.21, 6.528, 7.519], [0.848, 8.406, 10.114], [8.246, 3.787, 12.834], [7.77, 8.082, 8.013], [5.349, 7.432, 10.766], [9.28, 6.824, 9.781], [9.162, 8.438, 5.765], [3.307, 0.58, 7.893], [7.896, 6.807, 8.983], [6.858, 3.634, 11.983], [9.52, 4.034, 11.833], [0.934, 4.253, 5.986], [1.538, 3.474, 12.461], [4.21, 3.451, 8.779], [8.293, 0.766, 9.36], [6.888, 9.967, 12.768], [0.763, 9.647, 9.058], [6.42, 10.152, 11.226], [0.987, 2.714, 5.365], [5.028, 3.334, 10.215], [1.383, 4.032, 7.516], [1.86, 5.415, 5.353], [4.829, 0.07, 7.641], [0.948, 3.132, 10.044], [7.845, 2.132, 10.192], [2.594, 0.757, 6.438], [7.766, 3.491, 6.433], [8.123, 5.062, 13.834], [0.278, 0.039, 5.557], [2.464, 6.873, 5.823], [5.269, 7.002, 12.337], [0.528, 1.597, 7.746], [0.066, 7.087, 10.692], [1.073, 1.298, 6.216], [3.9, 7.011, 19.821], [4.442, 6.745, 15.04], [7.991, 5.282, 19.446], [1.92, 8.754, 23.032], [0.45, 8.757, 21.639], [3.001, 1.894, 14.444], [8.421, 8.765, 21.431], [1.922, 1.752, 23.032], [8.175, 8.617, 19.308], [7.062, 10.429, 19.575], [7.119, 3.529, 18.935], [0.775, 0.005, 23.453], [6.666, 5.191, 16.413], [1.921, 5.25, 23.03], [9.838, 3.503, 21.916], [2.182, 2.697, 17.364], [7.175, 5.256, 23.016], [3.219, 7.003, 23.402], [4.584, 7.004, 21.926], [3.19, 1.984, 19.188], [3.218, 0.003, 23.407], [7.028, 6.989, 19.428], [5.464, 2.671, 15.332], [9.56, 3.439, 19.834], [8.421, 1.754, 21.434], [1.351, 10.239, 16.118], [0.453, 5.253, 21.633], [4.582, 0.004, 21.929], [0.431, 3.714, 18.205], [4.374, -0.017, 19.685], [1.291, 8.415, 18.536], [9.326, 5.197, 18.06], [3.167, 8.758, 21.446], [6.987, 7.563, 14.619], [9.612, 7.126, 19.688], [10.084, 1.773, 17.95], [4.371, 3.576, 19.837], [5.696, 8.755, 21.633], [4.585, 3.503, 21.926], [6.595, 3.219, 16.966], [7.337, 1.343, 17.561], [5.699, 1.752, 21.64], [3.922, 5.328, 17.417], [9.84, 7.004, 21.915], [0.051, 6.835, 17.756], [8.472, 7.008, 23.384], [6.028, 0.002, 23.451], [7.174, 8.756, 23.018], [8.424, 5.256, 21.431], [3.166, 5.162, 19.382], [0.774, 3.504, 23.453], [8.47, 0.007, 23.394], [3.171, 1.751, 21.446], [9.623, 10.441, 19.709], [0.449, 10.359, 17.948], [1.35, 5.658, 18.734], [7.176, 1.753, 23.022], [9.836, 0.007, 21.919], [3.219, 3.5, 23.402], [3.06, 8.827, 19.303], [8.476, 1.704, 19.284], [5.699, 5.256, 21.632], [6.029, 3.508, 23.447], [0.777, 7.002, 23.447], [4.672, 2.131, 17.664], [8.469, 3.506, 23.387], [8.264, 9.0, 15.822], [3.17, 5.25, 21.446], [3.547, 3.091, 15.963], [0.452, 1.755, 21.637], [6.03, 7.006, 23.446], [1.825, 3.418, 19.671], [9.21, 2.053, 15.119], [6.678, 6.787, 10.057], [3.717, 6.906, 16.623], [7.081, 8.837, 17.479], [1.455, 2.245, 13.704], [9.533, 8.856, 17.514], [0.666, 6.134, 14.065], [0.477, 4.952, 16.447], [2.031, 0.278, 19.032], [9.892, 0.177, 9.378], [5.316, 7.752, 13.936], [10.088, 7.498, 12.169], [7.719, 5.952, 15.294], [5.602, 0.597, 13.997], [8.373, 2.328, 13.565], [5.814, 10.48, 17.926], [8.934, 6.942, 16.067], [1.65, 8.631, 13.64], [8.401, 3.168, 16.139], [4.003, 8.387, 17.508], [9.91, 8.659, 14.459], [4.547, 9.334, 14.006], [6.649, 10.347, 15.472], [0.761, 9.96, 14.528]]}, "run_times": ["melt and quench of 2 cells with the learned potential PET-MAD, 64 runs (168 atoms): 3,401 to 5,595 s each on 4 vCPUs (AMD EPYC, Intel Xeon).", "r²SCAN relaxation, 128 runs (168 atoms): 415 to 2,333 s each on 16 vCPUs (AMD EPYC, Intel Xeon).", "HSE06 single point, 4 runs (168 atoms): 967 to 1,011 s each on 16 vCPUs (AMD EPYC)."]}